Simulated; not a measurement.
{"material": "amorphous B₇₄H₁₂C₇N₇ at 2.340 g/cm³", "family": "covalent amorphous films", "design": {"base": "B", "second": "N", "second_percent": 7, "third": "H", "third_percent": 12, "fourth": "C", "fourth_percent": 7, "packing": 93}, "nominal_atomic_percent": {"B": 74.0, "C": 7.0, "H": 12.0, "N": 7.0}, "method": "One cell of this glass, which learned potentials quenched from the melt and DFT then relaxed. One cell's values scatter about the glass's. Springs hindered gas molecules from forming while it was hot, and where there is Si they also hinder any O from bonding to C or H. The density is an input. So fast a quench leaves far more dangling bonds than a real film has, and the composition may really crystallise or unmix. VASP then calculated the cells in r²SCAN+rVV10 at one k-point, without spin. A cell counts as relaxed if no force is over 0.15 eV/Å. A learned potential proposes how the ions follow a strain or a field, and directions in which it slides are pinned. That can leave one cell's modulus a fifth too high. The moduli are Voigt's averages, an upper bound. Neighbours are counted within 0.4 Å of the sum of their covalent radii but not across four-membered rings, and their means are over the atoms other than hydrogen. The mean bond length averages each kind of bond's median, and leaves out bonds to hydrogen. The formation energy is from the elements' crystals and molecules, whose runs had their own cutoff and k-meshes, with no correction. The electrons' responses are plain r²SCAN's. The spectrum is of independent electrons on a finer mesh, with the empty bands raised by HSE06's shift. The index is at 633 nm, from ε∞ in a finite field, with that spectrum's dispersion. A defect's absorption can pull a cell's index below √ε∞.", "check_against_measurements": {"summary": "Against measurements on deposited films, at their measured densities, this method's mean error, and its root-mean-square error in a change, were: Young's modulus 15% high and 31% (9 cases, and 4 with no value); index 31% high and 76% (10 cases, and 7 with no value); dielectric constant κ 4% low and 23% (13 cases, and 1 with no value). Over amorphous materials of all sorts, they were 1% high and 2% for 50 bond lengths, and 1% high and 13% for 53 coordination numbers. The index did no better than predicting no change. No formation energy or thermal conductivity was compared.", "properties": {"Young's modulus": {"bar": "missed, with an error in a change of 31%, against a bar of 22% and 143% for predicting no change", "least_change_taken_as_resolved": "37%"}, "dielectric constant κ": {"bar": "missed, with an error in a change of 23%, against a bar of 15% and 40% for predicting no change", "least_change_taken_as_resolved": "27%"}, "mean bond length": {"bar": "missed, with an error in a change of 2.7% among films, against a bar of 2% and 22% for predicting no change", "least_change_taken_as_resolved": "4%"}, "mean coordination number": {"bar": "missed, with an error in a change of 13% (15% among films), against a bar of 10% and 69% for predicting no change", "least_change_taken_as_resolved": "17%"}}, "failed": {"refractive index": "an error in a change of 76%, against a bar of 3.5% and 18% for predicting no change"}}, "atoms_in_the_cell": {"B": 80, "C": 8, "H": 13, "N": 7}, "density_g_per_cm3": 2.34, "youngs_modulus_gpa": 314.289, "mean_coordination": 5.326, "mean_bond_length_angstrom": 1.739, "formation_energy_ev_per_atom": 0.015, "pressure_gpa": 4.299, "bulk_modulus_gpa": 185.946, "shear_modulus_gpa": 128.987, "hse06_gap_between_levels_at_gamma_ev": 0.66, "failures": ["It gave no response to a field. Its ε∞ was very uneven or far too large, as a level in the gap can make it, and is left out."], "structure_from_the_learned_potential": {"cubic_cell_side_angstrom": 9.129, "positions_angstrom": {"B": [[4.595, 5.487, 7.334], [8.801, 2.748, 1.706], [7.254, 1.677, 4.171], [6.163, 6.413, 4.358], [8.104, 5.989, 1.2], [9.118, 5.374, 8.919], [3.947, 2.129, 0.779], [0.793, 2.934, 4.065], [4.653, 1.146, 2.223], [3.025, 0.978, 1.562], [1.981, 2.948, 0.605], [6.728, 0.193, 5.149], [6.539, 3.411, 4.16], [7.259, 8.307, 8.773], [3.468, 8.818, 5.206], [8.121, 8.366, 5.711], [0.488, 9.03, 5.093], [2.869, 5.363, 7.169], [3.754, 3.336, 3.405], [2.817, 7.845, 2.888], [0.396, 5.0, 5.18], [9.012, 8.219, 8.83], [8.191, 1.04, 5.619], [5.375, 4.065, 2.877], [5.405, 4.122, 6.319], [6.793, 4.767, 5.305], [5.197, 5.941, 2.981], [4.014, 7.577, 7.891], [5.401, 5.978, 5.801], [3.048, 8.688, 6.915], [2.942, 2.712, 2.03], [4.225, 6.115, 4.519], [6.736, 6.853, 7.917], [8.043, 8.365, 2.723], [3.864, 7.368, 0.453], [9.064, 4.908, 3.227], [6.675, 6.82, 0.552], [7.113, 7.821, 4.289], [2.003, 6.967, 7.098], [0.513, 6.822, 0.635], [3.972, 3.039, 8.537], [7.333, 5.435, 8.855], [1.84, 0.023, 2.414], [3.203, 2.41, 7.159], [3.66, 5.694, 0.911], [5.179, 6.615, 1.337], [5.016, 2.61, 7.225], [3.765, 4.778, 8.671], [8.173, 7.647, 7.3], [6.614, 0.075, 3.317], [2.419, 3.825, 8.046], [6.744, 5.067, 3.358], [1.938, 8.151, 5.686], [5.256, 2.423, 3.611], [4.778, 2.845, 1.993], [4.543, 7.955, 2.14], [4.097, 3.099, 5.847], [1.563, 6.552, 5.428], [1.768, 4.062, 1.808], [4.747, 8.449, 6.422], [0.9, 3.958, 9.053], [2.021, 6.364, 3.141], [2.773, 1.229, 3.125], [8.046, 3.39, 6.534], [8.141, 0.977, 2.877], [8.227, 5.852, 7.418], [3.909, 4.878, 5.811], [0.518, 6.827, 7.986], [0.588, 6.255, 4.034], [6.205, 1.305, 7.312], [0.397, 0.022, 3.295], [3.758, 5.003, 3.267], [2.976, 7.326, 4.465], [8.109, 7.725, 1.154], [0.001, 1.479, 4.239], [2.916, 8.39, 1.389], [8.858, 7.734, 4.165], [2.137, 6.78, 1.293], [2.496, 3.79, 6.264], [5.3, 4.088, 8.101]], "C": [[5.328, 6.893, 7.121], [6.382, 0.521, 8.725], [3.195, 1.14, 4.591], [7.816, 1.978, 6.864], [0.524, 2.491, 0.434], [2.622, 5.33, 2.097], [4.098, 2.311, 4.576], [8.234, 4.798, 6.136]], "H": [[0.566, 0.051, 8.814], [2.292, 1.442, 5.131], [2.195, 4.291, 4.409], [5.378, 0.252, 9.051], [0.267, 1.659, 8.934], [7.099, 3.335, 8.832], [1.579, 1.011, 7.098], [8.357, 1.439, 1.775], [2.481, 0.919, 8.444], [6.181, 4.052, 0.827], [7.729, 3.235, 1.627], [6.737, 1.206, 0.368], [8.385, 1.72, 7.751]], "N": [[7.92, 5.359, 2.532], [6.512, 4.155, 8.981], [2.554, 0.985, 7.421], [5.791, 0.287, 6.257], [0.555, 3.612, 2.743], [5.36, 9.1, 2.54], [1.495, 3.871, 5.061]]}}, "structure_relaxed_by_dft": {"cubic_cell_side_angstrom": 9.129, "positions_angstrom": {"B": [[4.576, 5.505, 7.309], [8.778, 2.733, 1.732], [7.382, 1.674, 4.207], [6.151, 6.415, 4.35], [8.093, 5.982, 1.199], [9.073, 5.386, 8.918], [4.069, 2.095, 0.721], [0.843, 2.866, 4.082], [4.669, 1.191, 2.216], [3.113, 0.986, 1.45], [1.919, 2.984, 0.563], [6.77, 0.169, 5.157], [6.559, 3.38, 4.115], [7.242, 8.312, 8.775], [3.475, 8.77, 5.176], [8.126, 8.346, 5.763], [0.511, 9.027, 5.177], [2.844, 5.347, 7.165], [3.702, 3.315, 3.338], [2.069, 7.888, 2.847], [0.411, 4.998, 5.268], [9.009, 8.229, 8.822], [8.235, 1.022, 5.67], [5.473, 4.048, 2.857], [5.415, 4.146, 6.287], [6.8, 4.833, 5.278], [5.211, 5.848, 2.987], [3.944, 7.623, 7.955], [5.351, 5.974, 5.797], [3.062, 8.702, 6.915], [2.978, 2.726, 1.945], [4.215, 6.18, 4.471], [6.714, 6.844, 7.919], [8.096, 8.334, 2.764], [3.806, 7.464, 0.553], [9.103, 4.895, 3.205], [6.666, 6.831, 0.557], [7.137, 7.811, 4.288], [1.931, 6.907, 7.091], [0.474, 6.836, 0.618], [3.996, 3.06, 8.535], [7.304, 5.427, 8.877], [1.864, 0.26, 2.365], [3.207, 2.423, 7.156], [3.668, 5.722, 0.917], [5.132, 6.553, 1.374], [5.005, 2.632, 7.207], [3.756, 4.802, 8.652], [8.16, 7.641, 7.323], [6.723, 0.128, 3.348], [2.418, 3.82, 8.052], [6.782, 5.046, 3.402], [1.922, 8.147, 5.712], [5.226, 2.456, 3.564], [4.807, 2.886, 1.953], [5.09, 8.004, 1.936], [4.094, 3.12, 5.825], [1.569, 6.502, 5.443], [1.762, 4.066, 1.777], [4.775, 8.404, 6.47], [0.858, 4.005, 9.09], [1.905, 6.309, 3.149], [2.963, 1.278, 3.04], [8.028, 3.383, 6.562], [8.258, 0.933, 2.9], [8.182, 5.853, 7.435], [3.878, 4.901, 5.766], [0.479, 6.809, 7.987], [0.532, 6.178, 4.116], [6.198, 1.352, 7.242], [0.477, 9.045, 3.389], [3.74, 4.967, 3.283], [2.867, 7.343, 4.384], [8.108, 7.732, 1.174], [0.093, 1.416, 4.294], [2.76, 8.416, 1.421], [8.881, 7.685, 4.262], [2.025, 6.774, 1.394], [2.494, 3.772, 6.259], [5.299, 4.105, 8.085]], "C": [[5.293, 6.928, 7.116], [6.349, 0.524, 8.7], [3.253, 1.102, 4.548], [7.782, 1.972, 6.894], [0.468, 2.493, 0.429], [2.595, 5.339, 2.107], [4.165, 2.27, 4.587], [8.224, 4.792, 6.162]], "H": [[0.566, 0.062, 8.793], [2.331, 1.404, 5.059], [2.149, 4.263, 4.409], [5.307, 0.287, 8.958], [0.221, 1.694, 8.885], [7.109, 3.322, 8.809], [1.565, 1.038, 7.117], [8.428, 1.369, 1.781], [2.503, 0.942, 8.44], [6.167, 3.994, 0.822], [7.661, 3.128, 1.711], [6.681, 1.25, 0.328], [8.317, 1.742, 7.814]], "N": [[7.953, 5.342, 2.544], [6.51, 4.134, 8.976], [2.547, 1.003, 7.415], [5.79, 0.296, 6.246], [0.566, 3.567, 2.774], [5.511, 0.047, 2.486], [1.48, 3.828, 5.08]]}}, "run_times": ["melt and quenches on learned NEPs in LAMMPS, and an anneal on PET-MAD-S 1.6, 6 runs (107 to 110 atoms): 6,403 to 7,460 s each on 4 vCPUs (AMD EPYC).", "r²SCAN+rVV10 relaxation in VASP, 6 runs (107 to 110 atoms): 399 to 1,043 s each on 16 vCPUs (AMD EPYC, Intel Xeon).", "r²SCAN response to a field in VASP, with no result: 45 s on 16 vCPUs (AMD EPYC).", "r²SCAN+rVV10 elastic constants in VASP, 6 runs (107 to 110 atoms): 652 to 1,230 s each on 16 vCPUs (AMD EPYC, Intel Xeon).", "HSE06 levels in VASP, 4 runs (108 to 110 atoms): 35 to 61 s each on 16 vCPUs (Intel Xeon).", "r²SCAN optical spectrum in VASP, 4 runs (108 to 110 atoms): 203 to 260 s each on 16 vCPUs (AMD EPYC, Intel Xeon).", "r²SCAN response to a field in VASP, 3 runs (108 to 109 atoms): 586 to 1,269 s each on 16 vCPUs (AMD EPYC, Intel Xeon).", "r²SCAN+rVV10 force constants in VASP, 3 runs (108 to 109 atoms): 448 to 563 s each on 16 vCPUs (AMD EPYC)."]}